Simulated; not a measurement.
{"material": "Zn(0001) on CoSi(001) (FeSi structure)", "family": "metal films on silicides and a germanide", "design": {"metal": "Zn(0001)", "substrate": "CoSi(001)"}, "interface": "Zn(0001) on CoSi(001) (FeSi structure)", "metal_structure": "hcp", "model": "A clean film on a clean face, at 0 K. It is strained to a common cell with at least six of its atoms to a layer, and never to a smaller one or a multiple of that, even where the two lattices match, so it usually meets the face at many different sites. The work of adhesion is the work to part them, or twice the metal's surface energy if that is less. The contact angle follows from it by the Young–Dupré equation.", "method": "r²SCAN+rVV10 with PAW at 450 eV, in the DFT code. The learned potential PET-MAD searched for the face's reconstruction and the film's placing, and DFT relaxed the lowest that it found, with the ceramic's lower half held and the film's outer layers rigid. There is no dipole correction. Each material's crystal and surface energy, and an insulator's band edges, were calculated once beforehand, and aren't among this design's timed runs.", "check_against_measurements": {"summary": "No measurement of wetting was found for these crystals, so the values are unchecked. On insulating oxides and halides, the same method's changes were 0.73 J/m² off, against 0.84 for predicting none.", "properties": {}}, "work_of_adhesion_J_per_m2": 1.15, "work_to_part_J_per_m2": 1.99, "work_to_part_before_sides_relax_J_per_m2": 2.31, "work_to_part_by_PET_MAD_J_per_m2": 1.75, "given_back_as_sides_relax_J_per_m2": {"film": 0.23, "ceramic": 0.09}, "contact_angle_degrees": 0, "metal_surface_energy_J_per_m2": 0.58, "ceramic_surface_energy_mean_of_both_faces_J_per_m2": 2.4, "first_layer_above_highest_ceramic_atom_angstrom": 1.98, "first_layer_to_nearest_ceramic_atom": {"Zn–Co": {"least_angstrom": 2.46, "mean_angstrom": 2.61, "film_atoms": 10, "film_atoms_near_the_least": 9, "near_means_within_angstrom": 0.35}, "Zn–Si": {"least_angstrom": 2.51, "mean_angstrom": 2.67, "film_atoms": 10, "film_atoms_near_the_least": 9, "near_means_within_angstrom": 0.35}}, "in_the_top_angstrom_of_a_cell_of_the_bare_face": "2 Si and 2 Co", "area_angstrom2": 57.4, "film_principal_strains": [0.003, -0.0348], "angle_as_laid_between_film_shortest_in_plane_bond_and_face_shortest_repeat_degrees": 0.0, "k_mesh": [6, 2, 1], "crystals": ["CoSi is indexed in P213, with a = 4.376 Å, as DFT relaxed it. It started from the Crystallography Open Database's entry 1010036, which PET-MAD relaxed first."], "structure_relaxed_by_PET_MAD": {"cell_angstrom": [[4.376, 0.0, 0.0], [0.0, 13.127, 0.0], [0.0, 0.0, 27.819]], "elements": ["Co", "Co", "Co", "Si", "Si", "Si", "Si", "Si", "Si", "Co", "Co", "Co", "Co", "Co", "Co", "Si", "Si", "Si", "Si", "Si", "Si", "Co", "Co", "Co", "Co", "Co", "Co", "Si", "Si", "Si", "Si", "Si", "Si", "Co", "Co", "Co", "Co", "Co", "Co", "Si", "Si", "Si", "Si", "Si", "Si", "Co", "Co", "Co", "Zn", "Zn", "Zn", "Zn", "Zn", "Zn", "Zn", "Zn", "Zn", "Zn", "Zn", "Zn", "Zn", "Zn", "Zn", "Zn", "Zn", "Zn", "Zn", "Zn", "Zn", "Zn", "Zn", "Zn", "Zn", "Zn", "Zn", "Zn", "Zn", "Zn", "Zn", "Zn", "Zn", "Zn", "Zn", "Zn", "Zn", "Zn", "Zn", "Zn"], "positions_angstrom": [[3.882, 2.608, 5.547], [3.882, 6.984, 5.547], [3.882, 11.359, 5.547], [1.685, 1.8, 5.5], [1.685, 6.176, 5.5], [1.685, 10.552, 5.5], [3.946, 0.416, 6.126], [3.946, 4.792, 6.126], [3.946, 9.167, 6.126], [1.721, 3.952, 6.346], [1.721, 8.328, 6.346], [1.721, 12.703, 6.346], [2.627, 1.715, 7.622], [2.627, 6.091, 7.622], [2.627, 10.467, 7.622], [0.401, 2.591, 7.635], [0.401, 6.967, 7.635], [0.401, 11.342, 7.635], [2.598, 3.966, 8.458], [2.598, 8.342, 8.458], [2.598, 12.717, 8.458], [0.456, 0.456, 8.503], [0.456, 4.831, 8.503], [0.456, 9.207, 8.503], [3.919, 2.642, 9.781], [3.907, 7.019, 9.769], [3.917, 11.4, 9.777], [1.782, 1.759, 9.831], [1.76, 6.153, 9.821], [1.77, 10.524, 9.828], [3.978, 0.396, 10.664], [3.971, 4.782, 10.656], [3.96, 9.155, 10.644], [1.726, 3.901, 10.685], [1.71, 8.279, 10.692], [1.734, 12.655, 10.708], [2.673, 1.728, 11.978], [2.63, 6.112, 11.934], [2.655, 10.483, 11.952], [0.455, 2.562, 12.024], [0.376, 6.957, 12.074], [0.436, 11.325, 12.08], [2.635, 3.987, 12.783], [2.638, 8.331, 12.813], [2.683, 12.69, 12.829], [0.473, 0.407, 12.91], [0.466, 4.773, 12.91], [0.436, 9.141, 12.87], [3.934, 13.331, 15.34], [5.952, 11.956, 14.981], [3.984, 15.82, 14.417], [6.208, 14.628, 14.576], [3.814, 18.499, 15.124], [5.984, 17.21, 15.189], [3.794, 21.09, 15.086], [5.999, 19.707, 14.376], [3.68, 23.813, 14.4], [5.897, 22.444, 15.097], [4.768, 14.527, 17.69], [6.913, 13.167, 17.553], [4.742, 17.086, 17.6], [7.016, 15.683, 16.907], [4.747, 19.771, 17.236], [6.913, 18.423, 17.457], [4.729, 22.393, 17.644], [6.907, 21.073, 17.535], [4.752, 11.837, 17.455], [6.981, 23.694, 17.005], [4.02, 13.196, 19.949], [6.207, 11.884, 19.949], [4.02, 15.822, 19.949], [6.207, 14.509, 19.949], [4.02, 18.447, 19.949], [6.207, 17.134, 19.949], [4.02, 21.073, 19.949], [6.207, 19.76, 19.949], [4.02, 23.698, 19.949], [6.207, 22.385, 19.949], [4.749, 14.509, 22.319], [6.937, 13.196, 22.319], [4.749, 17.134, 22.319], [6.937, 15.822, 22.319], [4.749, 19.76, 22.319], [6.937, 18.447, 22.319], [4.749, 22.385, 22.319], [6.937, 21.072, 22.319], [4.749, 11.884, 22.319], [6.937, 23.698, 22.319]]}, "structure_relaxed_by_DFT": {"cell_angstrom": [[4.376, 0.0, 0.0], [0.0, 13.127, 0.0], [0.0, 0.0, 27.819]], "elements": ["Co", "Co", "Co", "Si", "Si", "Si", "Si", "Si", "Si", "Co", "Co", "Co", "Co", "Co", "Co", "Si", "Si", "Si", "Si", "Si", "Si", "Co", "Co", "Co", "Co", "Co", "Co", "Si", "Si", "Si", "Si", "Si", "Si", "Co", "Co", "Co", "Co", "Co", "Co", "Si", "Si", "Si", "Si", "Si", "Si", "Co", "Co", "Co", "Zn", "Zn", "Zn", "Zn", "Zn", "Zn", "Zn", "Zn", "Zn", "Zn", "Zn", "Zn", "Zn", "Zn", "Zn", "Zn", "Zn", "Zn", "Zn", "Zn", "Zn", "Zn", "Zn", "Zn", "Zn", "Zn", "Zn", "Zn", "Zn", "Zn", "Zn", "Zn", "Zn", "Zn", "Zn", "Zn", "Zn", "Zn", "Zn", "Zn"], "positions_angstrom": [[3.882, 2.608, 5.547], [3.882, 6.984, 5.547], [3.882, 11.359, 5.547], [1.685, 1.8, 5.5], [1.685, 6.176, 5.5], [1.685, 10.552, 5.5], [3.946, 0.416, 6.126], [3.946, 4.792, 6.126], [3.946, 9.167, 6.126], [1.721, 3.952, 6.346], [1.721, 8.328, 6.346], [1.721, 12.703, 6.346], [2.627, 1.715, 7.622], [2.627, 6.091, 7.622], [2.627, 10.467, 7.622], [0.401, 2.591, 7.635], [0.401, 6.967, 7.635], [0.401, 11.342, 7.635], [2.598, 3.966, 8.458], [2.598, 8.342, 8.458], [2.598, 12.717, 8.458], [0.456, 0.456, 8.503], [0.456, 4.831, 8.503], [0.456, 9.207, 8.503], [3.932, 2.638, 9.8], [3.922, 7.02, 9.789], [3.933, 11.393, 9.792], [1.788, 1.765, 9.845], [1.77, 6.156, 9.837], [1.779, 10.528, 9.839], [3.998, 0.395, 10.667], [3.991, 4.777, 10.662], [3.982, 9.159, 10.65], [1.745, 3.916, 10.685], [1.731, 8.295, 10.693], [1.753, 12.66, 10.701], [2.684, 1.728, 11.968], [2.656, 6.101, 11.943], [2.675, 10.476, 11.956], [0.468, 2.556, 12.057], [0.406, 6.945, 12.088], [0.453, 11.317, 12.095], [2.677, 3.962, 12.783], [2.684, 8.315, 12.799], [2.724, 12.69, 12.819], [0.532, 0.395, 12.888], [0.512, 4.753, 12.887], [0.492, 9.131, 12.86], [3.917, 13.217, 15.185], [6.006, 11.889, 15.007], [3.958, 15.817, 14.532], [6.169, 14.588, 14.712], [3.881, 18.492, 15.097], [6.055, 17.119, 15.147], [3.874, 21.045, 15.068], [6.057, 19.694, 14.389], [3.761, 23.75, 14.472], [5.994, 22.389, 15.114], [4.682, 14.496, 17.528], [6.846, 13.184, 17.372], [4.657, 17.104, 17.457], [6.865, 15.777, 17.246], [4.67, 19.745, 17.384], [6.844, 18.429, 17.351], [4.655, 22.36, 17.507], [6.842, 21.055, 17.414], [4.666, 11.84, 17.397], [6.866, 23.663, 17.247], [3.949, 13.172, 19.761], [6.137, 11.859, 19.761], [3.949, 15.797, 19.761], [6.137, 14.485, 19.761], [3.949, 18.423, 19.761], [6.137, 17.11, 19.761], [3.949, 21.048, 19.761], [6.137, 19.735, 19.761], [3.949, 23.674, 19.761], [6.137, 22.361, 19.761], [4.679, 14.484, 22.131], [6.867, 13.172, 22.131], [4.679, 17.11, 22.131], [6.867, 15.797, 22.131], [4.679, 19.735, 22.131], [6.867, 18.423, 22.131], [4.679, 22.361, 22.131], [6.867, 21.048, 22.131], [4.679, 11.859, 22.131], [6.867, 23.673, 22.131]]}, "work_of_adhesion_is_capped": "The calculated work to part is larger than the metal's own work of cohesion, so the work of adhesion is the latter. The work to part is the interface's, and a margin of under about 0.1 J/m² doesn't settle which would break first.", "run_times": ["search of a film's placings with PET-MAD (88 atoms): 88 s on 16 vCPUs (AMD EPYC).", "r²SCAN+rVV10 relaxation of a slab, 5 runs (40 to 88 atoms): 27 to 220 s each on 16 vCPUs (AMD EPYC)."]}